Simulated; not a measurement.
{"formula": "ScAgAu3", "space_group": "Cm", "property": "surface energy and work function", "of": {"face": "(1 1 -2)", "terminations": ["ScAgAu3, with ScAgAu3 at 2.39 Å beneath it as cut", "ScAgAu3, with ScAgAu3 at 2.39 Å beneath it as cut"]}, "method": {"name": "r²SCAN on a slab", "program": "dft", "known_error": "In our r²SCAN tests, work functions were 0.2 eV too low on average and up to 0.7 (37 faces of 16 crystals), and five elements' mean surface energies within 21% of measurement; compounds' are untested."}, "notes": ["The surface stress is rough: in our test on one face of a metal, it went from 0.8 to 1.9 N/m with the mesh and the thickness.", "The cut breaks 13.5 Au–Au (2.91 to 3.02 Å), 10.8 Ag–Au (2.88 to 2.93 Å), 10.8 Sc–Au (2.87 to 2.93 Å) and 5.4 Sc–Ag (2.95 to 2.97 Å) bonds per nm², for the two new faces together.", "The slab's two sides end in the same planes, but their atoms may lie differently, so its energy and stress are their means, and any pair of numbers has one for each.", "The slab is bare and stoichiometric. A learned potential (PET-OMat) chose its cut and starting positions, from which r²SCAN relaxed it, with its middle held. A reconstruction may have been missed, and no other thickness was tried.", "The values leave out spin–orbit coupling."], "structure": {"cell": {"a": 9.269, "b": 4.068, "c": 6.56, "beta": 134.29}, "sites": [["Sc", "2a", 0, 0, 0], ["Ag", "2a", 0.1892, 0, 0.5937], ["Au", "2a", 0.3923, 0, 0.1875], ["Au", "2a", 0.593, 0, 0.7989], ["Au", "2a", 0.7911, 0, 0.4007]], "relaxed_in": "r²SCAN", "starting_structure": "a calculated one from the Open Quantum Materials Database", "slab": {"atoms": 30, "thickness_A": 14.3, "surface_cell": {"a": 5.06, "b": 7.7, "gamma": 71.8}}}, "values": {"mean_surface_energy_J_per_m2": 1.19, "work_function_eV": [4.48, 4.5], "mean_tensile_surface_stress_averaged_over_directions_N_per_m": 2.2, "outer_atoms_move_out_from_slab_middle_A": [{"Au": 0.03, "Ag": 0.11, "Sc": -0.05}, {"Au": 0.03, "Ag": 0.12, "Sc": -0.04}]}, "ground_state": {"method": "r²SCAN", "program": "dft", "energy_above_hull_meV_per_atom": 35, "magnetic_order": "none"}, "run_times": {"this_property": ["The learned potential PET-OMat, first guess at the structure, which DFT may not use (5 atoms): 7 s on 4 vCPUs (AMD EPYC).", "The learned potential PET-OMat, screening and relaxations of candidate slabs, 3 runs (at most 112 atoms): from 26 s (1 face) to 74 s (15 faces) on 16 vCPUs (AMD EPYC), summing to 2.1 min.", "r²SCAN relaxation in a fixed cell, 4 runs (cell with vacuum, 4 steps): from 36 s (15 atoms, 81 k-points) to 1.8 min (30 atoms, 40 k-points) on 16 vCPUs (Intel Xeon), summing to 5.5 min.", "r²SCAN single point, 8 runs: from 26 s (5 atoms, 14×14×14 k-mesh) to 2.4 min (30 atoms, 88 k-points, cell with vacuum) on 16 vCPUs (Intel Xeon), summing to 9.0 min.", "Together these used 4.4 vCPU-hours.", "These runs were for 4 cuts of its faces together."]}}